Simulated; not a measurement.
{"formula": "Pb2YNpO6", "space_group": "P2_1/c", "property": "Bader charges", "method": {"name": "r²SCAN+U (U = 1 eV on Np), with Bader's analysis of the density", "program": "our DFT code", "known_error": "In our tests on over 100 crystals, our DFT code's and VASP's mean charges of an element differed by 0.01 e in the median, and by about 0.3 e at most, in perchlorates, where our DFT code's match a calculation with all the electrons."}, "notes": ["Sites are numbered by element in the order of the structure's list, and are given only where an element's atoms differ by 0.05 e or more.", "A Bader charge is not an oxidation state: in a salt it's usually smaller, and in an alloy it also counts how the atoms share the space.", "Our own script averages the atoms' charges, and gives any maximum of the density on a bond between two like atoms of a non-metal or metalloid to those atoms.", "The values leave out spin–orbit coupling.", "The remaining notes are on the crystal's structure and ground state.", "The ground state's moments on neptunium are the spins alone, without the orbital moments that spin–orbit coupling brings. The real moments on neptunium, and their order, may be quite different, or they may vanish.", "With spin–orbit coupling a gap in r²SCAN+U is usually too narrow, so it needn't be nearer the real one than the gap without.", "r²SCAN+U can choose the wrong magnetic order, or give one to a crystal that really has none."], "caution": "The crystal's structure or ground state is in some doubt; see the notes after the results.", "structure": {"cell": {"a": 5.926, "b": 6.082, "c": 10.672, "beta": 124.61}, "sites": [["Pb", "4e", 0.2492, 0.0467, 0.7274], ["Y", "2a", 0, 0, 0], ["Np", "2d", 0.5, 0, 0.5], ["O", "4e", 0.1621, 0.1771, 0.4816], ["O", "4e", 0.279, 0.721, 0.4649], ["O", "4e", 0.3371, 0.035, 0.2506]], "relaxed_in": "r²SCAN+U (U = 1 eV on Np)", "starting_structure": "a calculated one from the Alexandria database"}, "values": {"mean_charges_e": {"Pb": 1.35, "Y": 2.25, "Np": 2.67, "O": -1.27}, "charges_of_unlike_sites_e": {"O1": -1.29, "O2": -1.21, "O3": -1.31}, "mean_basin_volumes_Å3": {"Pb": 22.0, "Y": 12.5, "Np": 15.0, "O": 14.5}}, "ground_state": {"method": "r²SCAN+U", "program": "our DFT code", "energy_above_hull_meV_per_atom": 80, "magnetic_order": "antiferromagnetic"}, "notes_on_the_results": {"notes": ["The remaining notes are on the crystal's structure and ground state.", "The ground state's band edges weren't searched for again with spin–orbit coupling, so its gap with that may be too wide."]}, "run_times": {"this_property": ["Our DFT code, r²SCAN+U single point with Bader charges (40 atoms, 60 k-points, spin-polarised): 1.9 min on 16 vCPUs (Intel Xeon)."]}}